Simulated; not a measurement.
{"formula": "Hg2CdZnS4", "space_group": "I-42m", "property": "electric field gradients and quadrupole couplings", "method": {"name": "r²SCAN", "program": "dft", "known_error": "These runs use's own PAW data, which differ from the ground state's."}, "notes": ["The gradients are for atoms at rest. Vzz is the tensor's principal value of largest size. A coupling is the size of eQVzz/h, for the isotope's tabulated quadrupole moment Q (Stone, IAEA, INDC(NDS)-0833, 2021).", "Spin–orbit coupling is left out, which can move the gradients at and beside Hg. In our tests it moved some heavy elements' by next to nothing, and Bi's in Bi₂Se₃ by over half.", "We haven't compared a gradient at Hg with measurement, so the known error doesn't cover it."], "caution": "The crystal's structure or ground state is in some doubt; see the notes after the results.", "values": {"sites": {"Hg": {"Vzz_1e21_V_per_m2": -3.95, "asymmetry": 0.0, "Vzz_axis": "along c", "isotope": "201Hg", "quadrupole_coupling_size_MHz": 37.0, "highest_NQR_line_MHz": 18.5}, "Cd": {"Vzz_1e21_V_per_m2": 4.34, "asymmetry": 0.0}, "Zn": {"Vzz_1e21_V_per_m2": 0.21, "asymmetry": 0.0, "isotope": "67Zn", "quadrupole_coupling_size_MHz": 0.616, "highest_NQR_line_MHz": 0.185}, "S": {"Vzz_1e21_V_per_m2": -2.12, "asymmetry": 0.62, "isotope": "33S", "quadrupole_coupling_size_MHz": 3.56, "highest_NQR_line_MHz": 1.89}}}, "structure": {"cell": {"a": 5.783, "c": 11.514}, "sites": [["Hg", "4d", 0, 0.5, 0.25], ["Cd", "2a", 0, 0, 0], ["Zn", "2b", 0, 0, 0.5], ["S", "8i", 0.2349, 0.2349, 0.3835]], "relaxed_in": "r²SCAN", "starting_structure": "a calculated one from the Alexandria database"}, "ground_state": {"method": "r²SCAN", "program": "dft", "energy_above_hull_meV_per_atom": 24, "magnetic_order": "none"}, "notes_on_the_results": {"notes": ["The remaining notes are on the crystal's structure and ground state.", "Without spin–orbit coupling, a narrow gap in r²SCAN of a compound of Sb, Te, Hg or Tl can be too wide as well as too narrow."]}, "run_times": {"this_property": ["r²SCAN single point with electric field gradients (8 atoms, 200 k-points): 13 s on 4 vCPUs (Intel Xeon)."]}}